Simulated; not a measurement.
{"material": "amorphous Hf₀.₆P₀.₄O₂.₂ on Si", "family": "amorphous insulators on silicon, germanium and other cubic channels", "design": {"channel": "Si", "host": "Hf", "guest": "P", "share": 0.4, "nitrogen": 0}, "what": "one periodic stack of amorphous Hf₀.₆P₀.₄O₂.₂ and Si(001), with two interfaces", "formula": "Hf21O93P14Si88", "method": "A stack is periodic, with two abrupt interfaces on Si(001), and has no native oxide, interlayer, hydrogen or fixed charge. The insulator has just enough extra anions to take the electrons of the faces' cut bonds. The insulator was melted and quenched between the faces by the learned potential PET-MAD, with every mass set to 25 u, under restraints that keep the channel whole, its back bonds free of anions, the anions apart and the film unpolarised. Then r²SCAN relaxed it for up to about eight steps at one k-point, with the channel's inner planes held, and lined up the two sides by the potentials at their atoms. The insulator's edges are medians over 6 cells of the glass alone, which PET-MAD quenched and r²SCAN relaxed. They are from PBE0 with 1/ε∞ of exact exchange, in one snapshot of PET-MAD's zero-point and 300 K vibrations. The channel's edges are HSE06's at r²SCAN's lattice, with the valence edge raised as spin–orbit coupling raises r²SCAN's. The code is our DFT code, but for the channel's lattice and spin–orbit shift and the glass's ε∞, which are VASP's.", "check_against_measurements": {"summary": "This method failed its check, against internal photoemission from one group on 12 channels and photoemission from seven groups on silicon. Between channels, a change in the insulator's conduction edge over the channel's valence edge was 0.68 eV off (root mean square), where 0.5 was allowed and predicting no change gives 0.70. A change of insulator was 0.69 eV off for electrons, against 0.64, and 0.87 for holes, against 0.92. Without silica, both were about twice as far off as predicting no change. Against internal photoemission, the conduction edges of insulators other than silica lay 0.5 eV too low on silicon, on average, and 0.5 eV too high on germanium. Barriers for holes were 0.7 eV too high on average, and Al₂O₃'s and HfO₂'s on silicon 0.9 to 2.3 eV too high. Nine of the alloy channels weren't compared, SiGe among them. The channel's gap, which the barrier for electrons subtracts, is unchecked, as are the density, the permittivity and the bonds.", "properties": {}}, "caveats": ["The potential feels no long-range field, and it sets where the ions near the interface end up, and so the interface's dipole. Melting eight pairs again in r²SCAN moved their mean barriers by up to 0.7 eV, and the standard errors leave that out.", "A stack has a gap if r²SCAN gives it over 0.3 eV at its one k-point. The others are averaged in, and the mean is unsound if they are the majority.", "By our own rule, a cell is partly crystallised if its cations' strongest Bragg peak is over half a perfect crystal's. Glassy ones have 0.15 to 0.4 of it, and some lie between.", "The hybrid's gaps of these glasses can miss those of real films by about 2 eV either way. Silica's is 9.9 eV against a measured 8.9 (Afanas'ev and Stesmans, 2000)."], "against_photoemission": "This very pair wasn't compared. In the check's HfO₂ on Si, the insulator's conduction edge over the channel's valence edge is 0.65 eV below the median of 3 series of measurements (whose values span 0.1 eV), and the barrier for holes is 1.12 eV above the median of 6 series of measurements (whose values span 0.6 eV). In the check's Hf₀.₇Si₀.₃O₂ on Si, the insulator's conduction edge over the channel's valence edge is 0.37 eV below the median of 2 series of measurements (whose values span 0.5 eV), and the barrier for holes is 1.20 eV above the median of 2 series of measurements (whose values span 0.6 eV). In the check's Hf₀.₉Si₀.₁O₂ on Si, the insulator's conduction edge over the channel's valence edge is 0.25 eV below one group's measured value, and the barrier for holes is 0.63 eV above one group's measured value. This design may miss by another amount.", "this_stack": {"electron_barrier_ev": 2.294, "hole_barrier_ev": 4.163, "r2scan_gap_at_one_k_point_ev": 0.019}, "mean_of_all_stacks": {"electron_barrier_ev": 2.097, "hole_barrier_ev": 4.358, "percent_with_a_gap": 60.0}, "partly_crystallised": false, "strongest_bragg_peak_of_the_cations": 0.268, "mean_atom_of_the_channel_faces": {"bonds_to_insulator_anions": 2.188, "bonds_to_insulator_cations": 0.0, "bonds_along_the_face": 0.0, "share_with_under_four_bonds": 0.062}, "largest_force_left_ev_angstrom": 0.592, "quench_ps": 13.8, "structure_from_learned_potential": {"lattice_angstrom": [[10.88, 0.0, 0.0], [0.0, 10.88, 0.0], [0.0, 0.0, 31.412]], "sites_fractional": [["Si", 0.0176, 0.0214, 0.4487], ["Si", 0.232, 0.2236, 0.4376], ["Si", 0.9898, 0.4447, 0.4379], ["Si", 0.257, 0.7636, 0.4211], ["Si", 0.4621, 0.9735, 0.4355], ["Si", 0.771, 0.2719, 0.4157], ["Si", 0.512, 0.5282, 0.433], ["Si", 0.711, 0.7399, 0.4338], ["Si", 0.1268, 0.3597, 0.3907], ["Si", 0.373, 0.1257, 0.3928], ["Si", 0.1149, 0.8921, 0.388], ["Si", 0.3734, 0.6198, 0.3852], ["Si", 0.6138, 0.3848, 0.388], ["Si", 0.8855, 0.1102, 0.3905], ["Si", 0.6154, 0.883, 0.391], ["Si", 0.8663, 0.647, 0.392], ["Si", 0.9984, 0.2453, 0.3459], ["Si", 0.2514, 0.0043, 0.3461], ["Si", 0.9992, 0.7573, 0.3464], ["Si", 0.2453, 0.4921, 0.3464], ["Si", 0.496, 0.2486, 0.3474], ["Si", 0.7489, 0.9983, 0.3474], ["Si", 0.5008, 0.7519, 0.3454], ["Si", 0.7537, 0.5053, 0.347], ["Si", 0.125, 0.125, 0.3031], ["Si", 0.375, 0.375, 0.3031], ["Si", 0.125, 0.625, 0.3031], ["Si", 0.375, 0.875, 0.3031], ["Si", 0.625, 0.125, 0.3031], ["Si", 0.875, 0.375, 0.3031], ["Si", 0.625, 0.625, 0.3031], ["Si", 0.875, 0.875, 0.3031], ["Si", 0.0, 0.0, 0.2598], ["Si", 0.25, 0.25, 0.2598], ["Si", 0.0, 0.5, 0.2598], ["Si", 0.25, 0.75, 0.2598], ["Si", 0.5, 0.0, 0.2598], ["Si", 0.75, 0.25, 0.2598], ["Si", 0.5, 0.5, 0.2598], ["Si", 0.75, 0.75, 0.2598], ["Si", 0.125, 0.375, 0.2165], ["Si", 0.375, 0.125, 0.2165], ["Si", 0.125, 0.875, 0.2165], ["Si", 0.375, 0.625, 0.2165], ["Si", 0.625, 0.375, 0.2165], ["Si", 0.875, 0.125, 0.2165], ["Si", 0.625, 0.875, 0.2165], ["Si", 0.875, 0.625, 0.2165], ["Si", 0.0, 0.25, 0.1732], ["Si", 0.25, 0.0, 0.1732], ["Si", 0.0, 0.75, 0.1732], ["Si", 0.25, 0.5, 0.1732], ["Si", 0.5, 0.25, 0.1732], ["Si", 0.75, 0.0, 0.1732], ["Si", 0.5, 0.75, 0.1732], ["Si", 0.75, 0.5, 0.1732], ["Si", 0.125, 0.125, 0.1299], ["Si", 0.375, 0.375, 0.1299], ["Si", 0.125, 0.625, 0.1299], ["Si", 0.375, 0.875, 0.1299], ["Si", 0.625, 0.125, 0.1299], ["Si", 0.875, 0.375, 0.1299], ["Si", 0.625, 0.625, 0.1299], ["Si", 0.875, 0.875, 0.1299], ["Si", 0.9984, 0.9984, 0.0854], ["Si", 0.2515, 0.2517, 0.0843], ["Si", 0.0027, 0.4993, 0.0834], ["Si", 0.2537, 0.7487, 0.0854], ["Si", 0.5004, 0.9965, 0.0878], ["Si", 0.7578, 0.2459, 0.0867], ["Si", 0.4957, 0.4982, 0.0868], ["Si", 0.7559, 0.7461, 0.0877], ["Si", 0.1186, 0.3672, 0.0392], ["Si", 0.3801, 0.1165, 0.0424], ["Si", 0.1308, 0.878, 0.0421], ["Si", 0.3719, 0.6171, 0.0407], ["Si", 0.6218, 0.3654, 0.0472], ["Si", 0.8785, 0.123, 0.0399], ["Si", 0.6251, 0.8658, 0.048], ["Si", 0.862, 0.6172, 0.0397], ["Si", 0.0214, 0.2077, 0.9892], ["Si", 0.2322, 0.0243, 0.9979], ["Si", 0.0558, 0.7473, 0.9897], ["Si", 0.2291, 0.5106, 0.9959], ["Si", 0.5329, 0.2167, 0.0048], ["Si", 0.7265, 0.0045, 0.0048], ["Si", 0.5223, 0.7271, 0.0039], ["Si", 0.711, 0.5076, 0.0033], ["O", 0.3067, 0.7329, 0.8109], ["P", 0.7984, 0.3807, 0.7226], ["O", 0.6125, 0.7197, 0.6862], ["O", 0.6, 0.4157, 0.6316], ["O", 0.7239, 0.9297, 0.7332], ["O", 0.1703, 0.3223, 0.8987], ["O", 0.1656, 0.1594, 0.9943], ["Hf", 0.5983, 0.9021, 0.6872], ["O", 0.4006, 0.1223, 0.9189], ["O", 0.9973, 0.0961, 0.9506], ["Hf", 0.3959, 0.1932, 0.7076], ["O", 0.1364, 0.6252, 0.9818], ["P", 0.2773, 0.8371, 0.8407], ["O", 0.0588, 0.7235, 0.6379], ["O", 0.1995, 0.8606, 0.547], ["O", 0.9057, 0.8813, 0.6349], ["O", 0.6207, 0.6201, 0.987], ["O", 0.2509, 0.9013, 0.6259], ["Hf", 0.5679, 0.3243, 0.7984], ["Hf", 0.1512, 0.2135, 0.5736], ["P", 0.4407, 0.0311, 0.7973], ["O", 0.1948, 0.8575, 0.7014], ["O", 0.4594, 0.9886, 0.4871], ["Hf", 0.7309, 0.06, 0.9047], ["O", 0.0467, 0.3543, 0.5556], ["Hf", 0.8432, 0.7767, 0.9271], ["O", 0.3681, 0.8589, 0.4308], ["O", 0.2728, 0.5205, 0.8716], ["O", 0.5865, 0.9609, 0.8933], ["O", 0.7884, 0.0888, 0.8376], ["O", 0.7969, 0.2224, 0.9288], ["O", 0.3325, 0.9695, 0.8261], ["Hf", 0.3689, 0.9607, 0.5399], ["O", 0.5703, 0.6583, 0.6001], ["O", 0.5285, 0.2896, 0.7377], ["O", 0.9319, 0.9651, 0.7985], ["Hf", 0.6312, 0.2388, 0.6559], ["O", 0.8681, 0.4909, 0.5321], ["P", 0.8514, 0.349, 0.934], ["O", 0.0753, 0.7028, 0.7725], ["O", 0.4486, 0.4711, 0.4768], ["O", 0.9085, 0.0686, 0.4832], ["O", 0.4732, 0.8171, 0.9657], ["O", 0.2368, 0.9697, 0.947], ["O", 0.0175, 0.8802, 0.4736], ["O", 0.9386, 0.6881, 0.8793], ["O", 0.154, 0.5345, 0.6919], ["O", 0.7631, 0.9391, 0.9585], ["O", 0.0326, 0.821, 0.9445], ["P", 0.4524, 0.6538, 0.5748], ["Hf", 0.1023, 0.7026, 0.7112], ["O", 0.9606, 0.5882, 0.4288], ["O", 0.963, 0.8312, 0.5524], ["O", 0.7615, 0.8046, 0.477], ["P", 0.2697, 0.412, 0.9029], ["O", 0.5271, 0.2523, 0.4827], ["Hf", 0.0739, 0.9011, 0.5997], ["O", 0.8592, 0.3702, 0.4391], ["O", 0.133, 0.1202, 0.4563], ["O", 0.7171, 0.9753, 0.5531], ["O", 0.5019, 0.015, 0.58], ["O", 0.4031, 0.3449, 0.8926], ["O", 0.0531, 0.0773, 0.5971], ["O", 0.6554, 0.4525, 0.8351], ["O", 0.7824, 0.2733, 0.6915], ["Hf", 0.9734, 0.3943, 0.7905], ["O", 0.0521, 0.4317, 0.4842], ["O", 0.4978, 0.2915, 0.96], ["P", 0.2859, 0.9293, 0.6724], ["O", 0.9098, 0.5527, 0.8133], ["O", 0.5591, 0.092, 0.688], ["O", 0.3406, 0.8177, 0.8836], ["O", 0.3665, 0.5061, 0.6621], ["Hf", 0.2896, 0.5339, 0.8053], ["O", 0.9543, 0.2044, 0.7973], ["P", 0.284, 0.4831, 0.7014], ["O", 0.2711, 0.1091, 0.5443], ["P", 0.0, 0.4676, 0.5305], ["O", 0.7144, 0.6722, 0.9042], ["O", 0.0808, 0.5841, 0.5404], ["O", 0.0239, 0.0906, 0.8596], ["O", 0.4298, 0.7721, 0.5517], ["O", 0.3771, 0.0604, 0.756], ["O", 0.7344, 0.4935, 0.7046], ["Hf", 0.4044, 0.3927, 0.6104], ["O", 0.2434, 0.3167, 0.6116], ["O", 0.765, 0.4369, 0.9594], ["O", 0.938, 0.4079, 0.7286], ["O", 0.6572, 0.9212, 0.6276], ["O", 0.9715, 0.3328, 0.9592], ["O", 0.8703, 0.4139, 0.8912], ["P", 0.9313, 0.0897, 0.8236], ["O", 0.9229, 0.7337, 0.6989], ["Hf", 0.9693, 0.7516, 0.8208], ["P", 0.4297, 0.337, 0.4965], ["O", 0.83, 0.6562, 0.631], ["O", 0.3252, 0.5615, 0.7401], ["O", 0.2752, 0.0668, 0.6798], ["O", 0.4959, 0.1467, 0.8169], ["O", 0.7873, 0.7675, 0.8111], ["O", 0.5406, 0.9319, 0.7947], ["O", 0.414, 0.8797, 0.6821], ["O", 0.9075, 0.7025, 0.9939], ["Hf", 0.6698, 0.5858, 0.6523], ["O", 0.8765, 0.9287, 0.8913], ["O", 0.6125, 0.6316, 0.4478], ["O", 0.281, 0.345, 0.7116], ["O", 0.623, 0.1051, 0.9846], ["O", 0.7562, 0.3486, 0.7683], ["O", 0.1381, 0.8568, 0.8487], ["Hf", 0.0631, 0.9815, 0.9117], ["O", 0.679, 0.1424, 0.6052], ["O", 0.2894, 0.4642, 0.9493], ["O", 0.4176, 0.4143, 0.8059], ["O", 0.4165, 0.3606, 0.545], ["O", 0.214, 0.7054, 0.4664], ["O", 0.445, 0.2518, 0.6477], ["Hf", 0.8497, 0.9201, 0.5128], ["P", 0.4769, 0.239, 0.9144], ["Hf", 0.7304, 0.9276, 0.7929], ["O", 0.5952, 0.2156, 0.8908], ["Hf", 0.4265, 0.9337, 0.9223], ["O", 0.2968, 0.2973, 0.4791], ["P", 0.6387, 0.0122, 0.591], ["Hf", 0.7793, 0.5546, 0.8608], ["O", 0.1432, 0.4346, 0.7947], ["P", 0.9212, 0.7488, 0.6496], ["Hf", 0.1008, 0.749, 0.5117]]}, "structure_after_r2scan": {"lattice_angstrom": [[10.88, 0.0, 0.0], [0.0, 10.88, 0.0], [0.0, 0.0, 31.412]], "sites_fractional": [["Si", 0.021, 0.0113, 0.4448], ["Si", 0.2295, 0.2171, 0.4366], ["Si", 0.9942, 0.4448, 0.4393], ["Si", 0.2622, 0.7613, 0.4252], ["Si", 0.4685, 0.9667, 0.4369], ["Si", 0.7794, 0.2688, 0.4185], ["Si", 0.5139, 0.5234, 0.4328], ["Si", 0.7139, 0.7315, 0.4342], ["Si", 0.1278, 0.3581, 0.3909], ["Si", 0.3761, 0.1195, 0.394], ["Si", 0.1183, 0.8822, 0.3898], ["Si", 0.3765, 0.6213, 0.3868], ["Si", 0.618, 0.3776, 0.3902], ["Si", 0.8862, 0.1087, 0.3895], ["Si", 0.6158, 0.876, 0.3916], ["Si", 0.8627, 0.6417, 0.3897], ["Si", 0.9976, 0.2453, 0.3456], ["Si", 0.2498, 0.0005, 0.3469], ["Si", 0.9985, 0.7547, 0.3462], ["Si", 0.2466, 0.4938, 0.3472], ["Si", 0.4961, 0.2468, 0.348], ["Si", 0.7471, 0.9968, 0.3473], ["Si", 0.4999, 0.7502, 0.3452], ["Si", 0.75, 0.5005, 0.3468], ["Si", 0.125, 0.125, 0.3031], ["Si", 0.375, 0.375, 0.3031], ["Si", 0.125, 0.625, 0.3031], ["Si", 0.375, 0.875, 0.3031], ["Si", 0.625, 0.125, 0.3031], ["Si", 0.875, 0.375, 0.3031], ["Si", 0.625, 0.625, 0.3031], ["Si", 0.875, 0.875, 0.3031], ["Si", 0.0, 0.0, 0.2598], ["Si", 0.25, 0.25, 0.2598], ["Si", 0.0, 0.5, 0.2598], ["Si", 0.25, 0.75, 0.2598], ["Si", 0.5, 0.0, 0.2598], ["Si", 0.75, 0.25, 0.2598], ["Si", 0.5, 0.5, 0.2598], ["Si", 0.75, 0.75, 0.2598], ["Si", 0.125, 0.375, 0.2165], ["Si", 0.375, 0.125, 0.2165], ["Si", 0.125, 0.875, 0.2165], ["Si", 0.375, 0.625, 0.2165], ["Si", 0.625, 0.375, 0.2165], ["Si", 0.875, 0.125, 0.2165], ["Si", 0.625, 0.875, 0.2165], ["Si", 0.875, 0.625, 0.2165], ["Si", 0.0, 0.25, 0.1732], ["Si", 0.25, 0.0, 0.1732], ["Si", 0.0, 0.75, 0.1732], ["Si", 0.25, 0.5, 0.1732], ["Si", 0.5, 0.25, 0.1732], ["Si", 0.75, 0.0, 0.1732], ["Si", 0.5, 0.75, 0.1732], ["Si", 0.75, 0.5, 0.1732], ["Si", 0.125, 0.125, 0.1299], ["Si", 0.375, 0.375, 0.1299], ["Si", 0.125, 0.625, 0.1299], ["Si", 0.375, 0.875, 0.1299], ["Si", 0.625, 0.125, 0.1299], ["Si", 0.875, 0.375, 0.1299], ["Si", 0.625, 0.625, 0.1299], ["Si", 0.875, 0.875, 0.1299], ["Si", 0.998, 0.0003, 0.0866], ["Si", 0.2502, 0.254, 0.0837], ["Si", 0.0022, 0.4997, 0.0832], ["Si", 0.2563, 0.7474, 0.0867], ["Si", 0.4964, 0.0018, 0.0876], ["Si", 0.7554, 0.2488, 0.0872], ["Si", 0.4968, 0.4973, 0.0867], ["Si", 0.755, 0.7477, 0.0882], ["Si", 0.116, 0.367, 0.0379], ["Si", 0.3842, 0.1284, 0.0404], ["Si", 0.1376, 0.8834, 0.0462], ["Si", 0.3732, 0.6181, 0.0416], ["Si", 0.6234, 0.3682, 0.046], ["Si", 0.8754, 0.1248, 0.0425], ["Si", 0.6188, 0.8666, 0.0501], ["Si", 0.8628, 0.6202, 0.0409], ["Si", 0.0064, 0.2196, 0.9914], ["Si", 0.2345, 0.0307, 0.0005], ["Si", 0.0625, 0.7567, 0.9944], ["Si", 0.2269, 0.5167, 0.9983], ["Si", 0.5409, 0.2213, 0.001], ["Si", 0.7276, 0.0014, 0.0094], ["Si", 0.5189, 0.7328, 0.0045], ["Si", 0.7094, 0.5178, 0.004], ["O", 0.3397, 0.7218, 0.8168], ["P", 0.8059, 0.3941, 0.7265], ["O", 0.6307, 0.7399, 0.6913], ["O", 0.6259, 0.4353, 0.6302], ["O", 0.7237, 0.9366, 0.7459], ["O", 0.1534, 0.3232, 0.9053], ["O", 0.1408, 0.1428, 0.9873], ["Hf", 0.6128, 0.922, 0.6942], ["O", 0.4072, 0.1362, 0.9153], ["O", 0.9553, 0.1132, 0.9486], ["Hf", 0.4355, 0.1966, 0.71], ["O", 0.1389, 0.6338, 0.9847], ["P", 0.2956, 0.8386, 0.8372], ["O", 0.0916, 0.7138, 0.6498], ["O", 0.2303, 0.8695, 0.5514], ["O", 0.9629, 0.8991, 0.644], ["O", 0.618, 0.6282, 0.9875], ["O", 0.2426, 0.9295, 0.6378], ["Hf", 0.5616, 0.3353, 0.8101], ["Hf", 0.2097, 0.2349, 0.5667], ["P", 0.4592, 0.0255, 0.7984], ["O", 0.2403, 0.8456, 0.7121], ["O", 0.5031, 0.9871, 0.4869], ["Hf", 0.7693, 0.0646, 0.9153], ["O", 0.0885, 0.3667, 0.554], ["Hf", 0.8607, 0.777, 0.9308], ["O", 0.3577, 0.8658, 0.4437], ["O", 0.2412, 0.5217, 0.8723], ["O", 0.6132, 0.9869, 0.9027], ["O", 0.8111, 0.0861, 0.845], ["O", 0.7711, 0.2504, 0.9249], ["O", 0.3307, 0.9559, 0.8091], ["Hf", 0.41, 0.9513, 0.5395], ["O", 0.6013, 0.6799, 0.6043], ["O", 0.5394, 0.2864, 0.7503], ["O", 0.9455, 0.9554, 0.8045], ["Hf", 0.6615, 0.257, 0.65], ["O", 0.8895, 0.4861, 0.5404], ["P", 0.8411, 0.3687, 0.9328], ["O", 0.1163, 0.6741, 0.7797], ["O", 0.4356, 0.4684, 0.4745], ["O", 0.9029, 0.053, 0.4776], ["O", 0.4739, 0.8217, 0.9655], ["O", 0.2525, 0.9768, 0.9504], ["O", 0.0348, 0.8785, 0.4771], ["O", 0.9587, 0.6966, 0.8823], ["O", 0.1628, 0.5127, 0.6896], ["O", 0.7793, 0.9318, 0.9656], ["O", 0.0464, 0.8375, 0.9506], ["P", 0.4997, 0.6432, 0.5715], ["Hf", 0.1458, 0.6871, 0.7154], ["O", 0.9558, 0.5823, 0.4258], ["O", 0.9867, 0.8437, 0.5557], ["O", 0.7743, 0.7912, 0.4769], ["P", 0.2488, 0.4186, 0.9055], ["O", 0.5222, 0.2549, 0.4846], ["Hf", 0.0982, 0.9362, 0.5981], ["O", 0.8703, 0.3606, 0.4443], ["O", 0.132, 0.1152, 0.4559], ["O", 0.7506, 0.9622, 0.5589], ["O", 0.535, 0.9952, 0.5841], ["O", 0.3822, 0.3599, 0.8945], ["O", 0.0908, 0.1071, 0.5868], ["O", 0.6575, 0.4799, 0.8343], ["O", 0.792, 0.2904, 0.6937], ["Hf", 0.9749, 0.3878, 0.7932], ["O", 0.061, 0.4547, 0.4848], ["O", 0.5142, 0.2974, 0.9554], ["P", 0.3021, 0.9394, 0.6816], ["O", 0.93, 0.5526, 0.8168], ["O", 0.5965, 0.1147, 0.6861], ["O", 0.3631, 0.8606, 0.8794], ["O", 0.3828, 0.5126, 0.6647], ["Hf", 0.2754, 0.538, 0.806], ["O", 0.9679, 0.1948, 0.8005], ["P", 0.2947, 0.477, 0.7014], ["O", 0.3236, 0.1046, 0.5466], ["P", 0.0223, 0.4764, 0.5332], ["O", 0.7256, 0.6896, 0.9052], ["O", 0.0956, 0.5959, 0.5445], ["O", 0.0487, 0.0829, 0.8627], ["O", 0.456, 0.7595, 0.5482], ["O", 0.4661, 0.0303, 0.7504], ["O", 0.7392, 0.5067, 0.7094], ["Hf", 0.429, 0.414, 0.6115], ["O", 0.2762, 0.3213, 0.6148], ["O", 0.7594, 0.4603, 0.958], ["O", 0.9465, 0.421, 0.7318], ["O", 0.6966, 0.9378, 0.6366], ["O", 0.9536, 0.3421, 0.9613], ["O", 0.8711, 0.4353, 0.8916], ["P", 0.9503, 0.0824, 0.828], ["O", 0.9689, 0.7596, 0.7111], ["Hf", 0.9959, 0.7407, 0.8227], ["P", 0.421, 0.3373, 0.4962], ["O", 0.8581, 0.6886, 0.6445], ["O", 0.3157, 0.5718, 0.7391], ["O", 0.2914, 0.0721, 0.6971], ["O", 0.458, 0.1506, 0.8182], ["O", 0.8019, 0.7545, 0.8178], ["O", 0.5617, 0.9421, 0.8165], ["O", 0.4365, 0.9008, 0.6767], ["O", 0.9149, 0.7063, 0.9962], ["Hf", 0.6935, 0.6128, 0.6556], ["O", 0.8969, 0.9317, 0.8975], ["O", 0.615, 0.6242, 0.4496], ["O", 0.3119, 0.3446, 0.7149], ["O", 0.6323, 0.1049, 0.9839], ["O", 0.7716, 0.3546, 0.7723], ["O", 0.157, 0.8431, 0.8453], ["Hf", 0.0711, 0.0042, 0.921], ["O", 0.7017, 0.1463, 0.602], ["O", 0.2787, 0.4745, 0.9505], ["O", 0.4166, 0.4339, 0.8093], ["O", 0.3959, 0.3619, 0.5443], ["O", 0.2114, 0.6938, 0.4677], ["O", 0.4769, 0.2745, 0.652], ["Hf", 0.8647, 0.9089, 0.5118], ["P", 0.4732, 0.2586, 0.9095], ["Hf", 0.7445, 0.9215, 0.8045], ["O", 0.5762, 0.2596, 0.8777], ["Hf", 0.4457, 0.9522, 0.9244], ["O", 0.288, 0.2885, 0.4805], ["P", 0.671, 0.0081, 0.5953], ["Hf", 0.7827, 0.5817, 0.8577], ["O", 0.1473, 0.416, 0.7939], ["P", 0.9649, 0.7673, 0.6614], ["Hf", 0.1253, 0.7588, 0.5173]]}, "definitions": "The barrier for holes is the channel's valence edge less the insulator's, and that for electrons is the insulator's conduction edge less the channel's. By our own rule, the glass's valence edge passes over one filled level for every 20 anions, which in oxides usually puts it 0.2 to 0.7 eV under the highest, and with nitrogen can put it further. Its conduction edge passes over up to as many empty levels that are spread over fewer than ten atoms.", "run_times": ["r²SCAN and HSE06 on the channel's crystal in our DFT code (8 atoms): 26 s on 16 vCPUs (Intel Xeon).", "melt, quench and vibrations of the glass with PET-MAD, 6 runs (96 atoms): 1,953 to 2,842 s each on 4 vCPUs (AMD EPYC).", "r²SCAN relaxation of the glass in our DFT code, 6 runs (96 atoms): 174 to 412 s each on 16 vCPUs (AMD EPYC, Intel Xeon).", "levels of the glass in our DFT code, once with HSE06 and twice with dielectric-dependent PBE0, 6 runs (96 atoms): 383 to 641 s each on 16 vCPUs (AMD EPYC, Intel Xeon).", "melt and quench of the insulator on the channel with PET-MAD, 10 runs (216 atoms): 699 to 1,502 s each on 16 vCPUs (AMD EPYC, Intel Xeon).", "r²SCAN relaxation of the stack in our DFT code, 10 runs (216 atoms): 139 to 702 s each on 16 vCPUs (AMD EPYC, Intel Xeon)."]}